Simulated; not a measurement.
{"formula": "BaSn2", "space_group": "Fd-3m", "property": "Mössbauer parameters", "of": {"nucleus": "119Sn"}, "method": {"name": "r²SCAN", "program": "dft", "known_error": "In our tests its isomer shifts missed 27 measured ones by 0.12 mm/s on average, and its splittings were typically a quarter off, and too large for tin(II)."}, "notes": ["The parameters are for atoms at rest. Velocities are for the γ ray of 23.87 keV. The splitting has the sign of eQVzz, for the excited level's tabulated quadrupole moment Q of −132 mb (Stone, IAEA, INDC(NDS)-0833, 2021).", "The isomer shift is against CaSnO₃ or SnO₂, from the density at the nucleus by a straight line that is fitted to the measured shifts of 27 sites. How well it ranks similar crystals hasn't been tested.", "Spin–orbit coupling is left out, which can move the gradients at and beside Sn. In our tests it moved some heavy elements' by next to nothing, and Bi's in Bi₂Se₃ by over half."], "structure": {"origin_choice": 2, "cell": {"a": 9.163}, "sites": [["Ba", "8a", 0.125, 0.125, 0.125], ["Sn", "16d", 0.5, 0.5, 0.5]], "relaxed_in": "r²SCAN", "starting_structure": "a calculated one from the Alexandria database"}, "values": {"sites": {"Sn": {"isomer_shift_mm_per_s": 2.43, "quadrupole_splitting_mm_per_s": -1.15, "Vzz_1e21_V_per_m2": 13.8, "asymmetry": 0, "Vzz_axis": "along ⟨111⟩"}}}, "ground_state": {"method": "r²SCAN", "program": "dft", "energy_above_hull_meV_per_atom": 132, "magnetic_order": "none"}, "notes_on_the_results": {"notes": ["By Löwdin's projections, Sn's valence shell holds 1.51 s and 2.59 p electrons, of which the p orbital along the axis of Vzz holds 0.72 electrons, and the two across it 0.93 each on average. These counts move charge from anions to cations, so they compare only between sites with like neighbours, and to about 0.03 electron. In our tests such counts followed large changes of a gradient, but not always those of about 10%. In a few test crystals an s electron was worth about +3.6 mm/s of shift, and a p electron −0.4.", "The remaining notes are on the crystal's structure and ground state.", "The crystal lies 132 meV per atom above another structure of this formula, a measured one (COD 8102994) in space group P-3m1."]}, "run_times": {"this_property": ["r²SCAN single point with electric field gradients, 2 runs (6 atoms): 9 s (1,024 k-points) and 13 s (13×13×13 k-mesh) on 4 vCPUs (Intel Xeon).", "r²SCAN single point (6 atoms, 8×8×8 k-mesh): 8 s on 4 vCPUs (Intel Xeon).", "Together these used 2.0 vCPU-minutes."]}}